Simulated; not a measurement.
{"formula": "NaLiNpBr6", "space_group": "P-31c", "property": "effective masses", "method": {"name": "r²SCAN+rVV10 without spin–orbit coupling or phonons, as the bare bands' conductivity masses, averaged over each edge's carriers at 300 K", "program": "The DFT code and BoltzTraP2 26.3.1"}, "notes": ["A carrier's mass is the harmonic mean over directions.", "The distance to the next band is the least at one k-point, among the states within 0.1 eV of the edge.", "The masses are averaged over magnetic domains.", "The moments are held in their order, which a real crystal may have lost at 300 K. Another order, even of nearly the same energy, can halve or double a heavy mass.", "Values are capped at 50 mₑ. A heavier mass is only rough, and the interpolation's noise can make it far too light.", "In reality an actinide's 5f bands are much changed by spin–orbit coupling and by correlation, which are left out, so the figures for any edge that is made of them are only a rough guide.", "The remaining notes are on the crystal's structure and ground state.", "A partly filled 5f shell has several states in r²SCAN, and a calculation can end in one that is up to 0.1 eV per atom above the lowest, with another gap and another ranking of the magnetic orders.", "The ground state's moments on neptunium are the spins alone, without the orbital moments that spin–orbit coupling brings. The real moments on neptunium, and their order, may be quite different, or they may vanish.", "r²SCAN puts the filled 5f levels of neptunium too high and the empty ones too low, so the real gap may be much wider than r²SCAN's, as it was by 1.5 to 2 eV in our tests of three dioxides.", "With spin–orbit coupling a gap in r²SCAN+rVV10 is usually too narrow, so it needn't be nearer the real one than the gap without.", "r²SCAN+rVV10 can choose the wrong magnetic order, or give one to a crystal that really has none."], "caution": "Some of these results are doubtful; see the notes after them.", "structure": {"cell": {"a": 6.931, "c": 12.917}, "sites": [["Na", "2b", 0, 0, 0], ["Li", "2c", "1/3", "2/3", 0.25], ["Np", "2d", "2/3", "1/3", 0.25], ["Br", "12i", -0.0039, 0.3487, 0.6283]], "relaxed_in": "r²SCAN+rVV10", "starting_structure": "a calculated one from the Alexandria database"}, "values": {"electron_mass_mₑ": "over 50", "electron_masses_by_direction_mₑ": {"in the ab plane": "over 50", "along c": "over 50"}, "electron_density_of_states_mass_mₑ": 22, "effective_density_of_conduction_states_at_300_K_per_cm3": 2.5e+21, "distance_to_the_next_conduction_band_of_its_spin_eV": 0.0, "hole_mass_mₑ": 28, "hole_masses_by_direction_mₑ": {"in the ab plane": 31, "along c": 24}, "hole_density_of_states_mass_mₑ": 11, "effective_density_of_valence_states_at_300_K_per_cm3": 9.4e+20, "distance_to_the_next_valence_band_of_its_spin_eV": 0.01}, "ground_state": {"method": "r²SCAN+rVV10", "program": "dft", "energy_above_hull_meV_per_atom": 0, "magnetic_order": "antiferromagnetic", "kind_of_order_is_decided_in_this_method": false}, "notes_on_the_results": {"notes": ["Electrons: 51 mₑ in the ab plane and 94 along c, with a harmonic mean of 60. Their density-of-states mass, with all bands and valleys, is 21.5 mₑ. At the edge's own wavevector, the next band of its spin lies 0.01 eV higher. Among the states within 0.1 eV of the edge, that vertical distance falls to zero.", "The gap of these bands, 1.69 eV, is well under HSE06's, 3.04, so their edges may be other states than the real ones, or have other shapes.", "The magnetic cell is twice as large as the crystal's primitive cell. That folds the bands, so the next band can be the same one, brought from another wavevector.", "A check of the slopes at some points suggests that the interpolation makes the electrons about 13% too heavy.", "A check of the slopes at some points suggests that the interpolation makes the holes about 13% too heavy.", "The remaining notes are on the crystal's structure and ground state.", "The magnetic order is undecided, since the states that were compared may fill their orbitals differently.", "The ground state's band edges weren't searched for again with spin–orbit coupling, so its gap with that may be too wide."], "on_the_method": {"known_error": "We have no test on magnets or on bands as narrow as its electrons' and holes', whose masses depend strongly on the functional, and whose real carriers often hop as small polarons."}}, "run_times": {"this_property": ["r²SCAN+rVV10 single point with band energies, 7 runs (36 atoms, 48 k-points, spin-polarised): from 6.2 min (bands at 1 k-point) to 16 min (bands at 160 k-points) on 16 vCPUs, summing to 84 min.", "BoltzTraP2, band interpolation and Boltzmann transport (36 atoms, 28 bands, 90 irreducible k-points): 4 s on 4 vCPUs (AMD EPYC).", "Together these used 22 vCPU-hours."]}}